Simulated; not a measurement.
{"formula": "TiTa5Mn6", "space_group": "Cmmm", "property": "orbital make-up of the electronic states", "method": {"name": "r²SCAN, with Löwdin's projections of the states", "program": "our DFT code", "known_error": "In our tests on 61 crystals, our DFT code and VASP agreed within 0.05 eV on a centre and 1 point on a share nine times in ten, but another choice of orbitals often changes a share by 10 to 60% of itself, and typically moves a centre by 0.1 eV, or by 0.3 for an early metal's d and 0.7 for a metal's p."}, "notes": ["Our DFT code projects the states on free atoms' orbitals, made orthogonal by Löwdin's method, and our own script averages over energy, so counts and shares are approximate.", "A shell's centre is the mean energy of the middle 80% of its filled states, over all its element's atoms, and its marks are the means around their 10% and 90% points. Its count includes its share of the bonds, so a formally empty shell has one too.", "Energies are from the Fermi level, and states are counted down to −12 eV, or −17 for Ti 3d and Ta 5d. A shell may have gaps between its marks, so its centre is a mean and needn't be a level. Weight in a distant band can pull a mark far out, and the centre too.", "Densities of states are of both spins, and are converged to about 5%, except beside narrow peaks and in dips. Those at the Fermi level are averaged over about 0.1 eV, so beside a steep edge they take in its tail.", "The rest of the states lies in shells that aren't named, such as most elements' outer s, or in no orbital, as between the atoms. Most metals' empty p shells aren't projected on, so their neighbours' counts and shares take in part of that weight.", "These states are calculated without spin–orbit coupling, which would split Ta 5d."], "values": {"filled_shells": {"Ti 3d": {"electrons_per_atom": 2.9, "centre_eV": -1.81, "lower_mark_eV": -3.7, "upper_mark_eV": -0.6}, "Ta 5d": {"electrons_per_atom": 4.0, "centre_eV": -2.54, "lower_mark_eV": -4.3, "upper_mark_eV": -1.0}, "Mn 3d": {"electrons_per_atom": 6.0, "centre_eV": -1.57, "lower_mark_eV": -3.4, "upper_mark_eV": -0.5}}, "states_at_the_fermi_level_per_eV_per_atom": 0.4, "mean_states_per_eV_per_atom_in_ranges_from_the_fermi_level": {"−1.5 to 0 eV": 1.51, "−0.3 to 0 eV": 0.81, "0 to 0.3 eV": 0.22, "0 to 1.5 eV": 0.44}, "shares_at_the_fermi_level_percent": {"Mn 3d": 64, "Ta 5d": 13, "Ti 3d": 3, "the rest": 20}, "states_at_the_fermi_level_per_eV_per_atom_of_its_element": {"Ti 3d": 0.15, "Ta 5d": 0.13, "Mn 3d": 0.51}}, "structure": {"cell": {"a": 4.287, "b": 12.855, "c": 6.065}, "sites": [["Ti", "2a", 0, 0, 0], ["Ta", "2d", 0, 0, 0.5], ["Ta", "4i", 0, 0.3348, 0], ["Ta", "4j", 0, 0.3337, 0.5], ["Mn", "4l", 0, 0.5, 0.2498], ["Mn", "8n", 0, 0.1667, 0.2496]], "relaxed_in": "r²SCAN", "starting_structure": "a calculated one from the Alexandria database"}, "ground_state": {"method": "r²SCAN", "program": "our DFT code", "energy_above_hull_meV_per_atom": 0, "magnetic_order": "none"}, "notes_on_the_results": {"notes": ["Within 1.5 eV of the Fermi level the density of states, per eV and atom and averaged over about 0.1 eV, is highest (2.52) at the upper end of that range. Within 1.5 eV of the Fermi level it is lowest (0.17) at +0.25 eV."]}, "run_times": {"this_property": ["Our DFT code, r²SCAN single point with density of states (12 atoms, 486 k-points, 2,816-point k-mesh for the density of states): 40 s on 16 vCPUs (AMD EPYC)."]}}